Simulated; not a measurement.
{"formula": "Sr2ZrSnO6", "space_group": "P2_1/c", "property": "band gap under pressure", "method": {"name": "r²SCAN, from cells of slightly less and more volume with the shape and atoms relaxed, at 0 K", "program": "dft", "known_error": "In our tests of r²SCAN on nine mostly stiff crystals without moments, the gap's dE/d ln V was on average 1.0 eV from the measured one and its dE/dP 7 meV per GPa, though a soft crystal's error per GPa can be many times that."}, "notes": ["The slopes leave out spin–orbit coupling, which can change them.", "The remaining notes are on the crystal's structure and ground state.", "The gap in r²SCAN is typically 20 to 30% too narrow, by our tests."], "values": {"gap_slope_with_pressure_meV_per_GPa": 52.0, "gap_slope_with_log_volume_eV": -8.45, "least_direct_gap_slope_with_log_volume_eV": -8.74, "hydrostatic_bulk_modulus_GPa": 163}, "structure": {"cell": {"a": 5.761, "b": 5.783, "c": 9.977, "beta": 125.22}, "sites": [["Sr", "4e", 0.2561, 0.026, 0.7504], ["Zr", "2a", 0, 0, 0], ["Sn", "2d", 0.5, 0, 0.5], ["O", "4e", 0.1842, 0.014, 0.2517], ["O", "4e", 0.256, 0.7172, 0.0357], ["O", "4e", 0.3188, 0.22, 0.0352]], "relaxed_in": "r²SCAN", "starting_structure": "a calculated one from the Alexandria database"}, "ground_state": {"method": "r²SCAN", "program": "dft", "energy_above_hull_meV_per_atom": 0, "band_gap_eV": 4.86, "band_gap_with_spin_orbit_eV": 4.87, "magnetic_order": "none"}, "notes_on_the_results": {"notes": ["With 2% less and more volume (steps of 0.02 in ln V), and the shape and atoms relaxed, the pressure changes by +3.39 and −3.11 GPa, which is a bulk modulus of 163 GPa. Each 1% of volume changes a by 0.32%, b by 0.35% and c by 0.33%, and the angles too.", "The r²SCAN gap changes by +168 meV when squeezed and by −170 meV when stretched, so dE/d ln V is −8.45 eV and dE/dP is 52.0 meV per GPa.", "The least direct gap changes by +172 meV when squeezed and by −177 meV when stretched, so its dE/d ln V is −8.74 eV and its dE/dP is 53.7 meV per GPa."]}, "run_times": {"this_property": ["r²SCAN relaxation in a fixed cell, 9 runs (20 atoms, 150 k-points): from 13 s (1 step) to 32 s (4 steps) on 16 vCPUs (AMD EPYC), summing to 2.9 min.", "r²SCAN single point with band energies, 3 runs (20 atoms, 36 k-points, bands at 60 k-points): 11 to 15 s each on 16 vCPUs (AMD EPYC), summing to 38 s.", "Together these used 56 vCPU-minutes."]}}